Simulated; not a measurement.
{"material": "LaIr₅ on BP(110)", "family": "metallic compounds on III–V and II–VI semiconductors", "design": {"semiconductor": "BP", "face": "(110)", "contact": "LaIr5"}, "name": "LaIr₅ on BP(110)", "semiconductor": "BP", "semiconductor_face": "(110)", "contact": "LaIr5", "contact_structure": "relaxed from COD 1523280", "contact_space_group": "P6/mmm", "spin": "none, so any magnetic order is left out", "terminating_element": null, "segregated_element": null, "method": "Periodic cells of alternating semiconductor and contact, each with two interfaces and its own orientation of the contact, which takes the strain. The learned potential PET-MAD chose each cell's endings and arrangement. Our DFT code then relaxed all but the semiconductor's middle in r²SCAN (PAW, 480 eV). A barrier joins r²SCAN's Fermi level to the bulk's HSE06 band edges through the electrostatic potential in that middle, with spin–orbit coupling in the valence edge. It and the interface energy are means of the cell's two interfaces. The interface energy is against the bulk semiconductor and the strained contact, whose strain energy is the learned potential's, at the chemical potentials given, and against the pure element for any added atoms. A relaxation has settled once its forces are under 0.12 eV/Å and the next step promises under 0.03 eV, or once they are under 0.35 eV/Å and two steps have gained under 0.03 eV.", "check_against_measurements": {"summary": "This method failed its comparison with measurements on such contacts. Against 47 published barriers of cleanly laid contacts on III–V crystals, nearly all pure metals and two on an antimony-covered face, it was 0.30 eV off (root mean square), and 0.19 eV too low on average. The difference between two contacts on one crystal was 0.22 eV off, which is worse than the 0.17 eV of predicting none, though the difference between two semiconductors under one metal did beat that. These compounds, the ordered alloys and interface energies are unchecked. So these values are this method's, and aren't known to be a real contact's.", "properties": {}}, "notes": ["with one cell, the barrier is that of the arrangement found, and another search could give a different one", "every interface is clean and at 0 K; the search lets the outer 3 to 4 Å of each crystal mix, which for a reactive metal can take up most or all of the contact, as that may be only 11 Å thick", "the search is short and can miss the lowest arrangement, and the barriers have no image lowering or band bending", "the k-mesh is shifted to leave out the zone's centre, so states at a band's very edge aren't sampled; a negative barrier means that the Fermi level lies in the band, and its size is rough", "VASP supplied the band edges' small steps from the k-mesh to the true extrema, and the spin–orbit shift"], "caution": "Some of these results are doubtful; see the notes after them.", "electron_barrier_eV": 1.44, "hole_barrier_eV": 0.51, "hse06_band_gap_eV": 1.95, "interface_energy_J_per_m2": 0.55, "values_are": "means over the cells", "cells_without_a_result": 0, "barrier_standard_error_eV": 0.14, "barrier_standard_error_is": "from the 0.14 eV by which such a contact's cells usually scatter", "chemical_potentials_against_the_elements_eV": {"B": -0.48, "P": -0.48, "La": -0.94, "Ir": -0.19}, "cells": [{"contact_face": "(0001)", "contact_strains_percent": [4.8, -6.9], "area_angstrom2": 72.6, "formula": "B58Ir50La12P65", "electron_barrier_eV": 1.44, "hole_barrier_eV": 0.51, "interface_energy_J_per_m2": 0.55, "rough_electron_barriers_at_the_semiconductors_upper_and_lower_faces_from_the_field_in_its_middle_eV": [1.49, 1.39], "k_mesh": [6, 2, 1], "largest_force_eV_per_angstrom": 0.117, "relaxation_settled": true, "thickest_mixed_layer_angstrom": 0.0, "contact_atoms": 62, "contact_atoms_over_3.6_angstrom_from_the_semiconductors": 43, "structure_from_the_learned_potential": {"lattice_angstrom": [[3.205, 4.532, 0.0], [-9.614, 9.064, 0.0], [-3.984, 0.258, 35.775]], "species": ["Ir", "Ir", "Ir", "Ir", "Ir", "Ir", "Ir", "Ir", "Ir", "La", "La", "La", "Ir", "Ir", "Ir", "Ir", "Ir", "P", "Ir", "B", "P", "P", "P", "P", "B", "P", "P", "P", "B", "B", "P", "B", "P", "B", "P", "B", "B", "P", "B", "P", "B", "P", "P", "B", "B", "P", "B", "P", "B", "P", "B", "P", "B", "P", "B", "P", "B", "P", "B", "P", "B", "P", "B", "P", "B", "P", "B", "P", "B", "P", "B", "P", "B", "P", "B", "P", "B", "P", "B", "P", "B", "P", "B", "P", "B", "P", "B", "P", "B", "P", "B", "P", "B", "P", "B", "P", "B", "P", "B", "P", "B", "P", "B", "P", "B", "P", "B", "P", "B", "P", "B", "P", "B", "P", "B", "P", "B", "P", "B", "P", "B", "P", "B", "P", "B", "P", "B", "P", "B", "B", "B", "P", "P", "P", "P", "P", "P", "P", "P", "B", "B", "Ir", "Ir", "Ir", "Ir", "Ir", "La", "La", "La", "Ir", "Ir", "Ir", "Ir", "Ir", "Ir", "Ir", "Ir", "Ir", "Ir", "Ir", "Ir", "Ir", "Ir", "Ir", "La", "La", "La", "Ir", "Ir", "Ir", "Ir", "Ir", "Ir", "Ir", "Ir", "Ir", "Ir", "Ir", "Ir", "Ir", "Ir", "Ir", "La", "La", "La"], "cartesian_positions_angstrom": [[0.149, 6.029, -14.842], [-7.25, 10.594, -14.64], [-5.157, 5.947, -14.208], [-0.21, 1.554, -14.528], [-5.622, 12.822, -14.414], [-3.526, 8.248, -14.441], [-1.634, 3.591, -14.369], [-2.387, 5.987, -14.48], [-4.648, 10.489, -14.121], [1.249, 4.156, -13.107], [-6.423, 8.268, -12.456], [-0.648, 7.981, -12.339], [-1.509, 5.002, -12.162], [-6.338, 11.273, -12.162], [-3.482, 6.807, -12.144], [-0.779, 2.398, -12.131], [-3.318, 9.694, -11.864], [-8.265, 10.893, -10.877], [-0.001, 0.021, -10.895], [-3.24, 8.12, -10.648], [-4.801, 5.912, -10.612], [-4.95, 10.538, -10.61], [1.534, 5.977, -10.3], [-0.656, 5.277, -10.127], [1.558, 2.444, -8.95], [-6.373, 7.944, -8.94], [-6.391, 12.537, -8.883], [-3.127, 7.689, -8.816], [-4.81, 11.362, -8.849], [-4.829, 6.712, -8.813], [-3.233, 3.462, -8.803], [-1.421, 6.64, -8.74], [-0.063, 3.548, -8.71], [-1.611, 2.41, -8.664], [-8.021, 10.251, -7.331], [-6.416, 9.075, -7.312], [-3.194, 8.995, -7.274], [-4.792, 10.168, -7.287], [0.009, 0.039, -7.246], [-4.833, 5.621, -7.214], [-3.214, 4.541, -7.183], [1.615, 5.7, -7.155], [-1.584, 5.638, -7.113], [0.02, 4.566, -7.092], [-4.795, 11.31, -5.649], [-6.424, 7.953, -5.653], [-1.61, 6.811, -5.577], [-3.208, 3.401, -5.592], [-4.836, 6.792, -5.626], [-3.223, 7.92, -5.62], [1.624, 2.259, -5.645], [-6.39, 12.468, -5.642], [-1.591, 2.284, -5.571], [0.027, 3.385, -5.569], [-6.409, 9.064, -4.006], [-4.807, 10.197, -4.006], [-3.205, 4.532, -4.006], [-1.602, 5.665, -4.006], [-3.205, 9.064, -4.006], [-4.807, 5.665, -4.006], [0.0, 0.0, -4.006], [-8.012, 10.197, -4.006], [0.0, 4.532, -4.006], [1.602, 5.665, -4.006], [-4.807, 11.33, -2.403], [-6.409, 7.931, -2.403], [-1.602, 6.798, -2.403], [-3.205, 3.399, -2.403], [-4.807, 6.798, -2.403], [-3.205, 7.931, -2.403], [1.602, 2.266, -2.403], [-6.409, 12.463, -2.403], [-1.602, 2.266, -2.403], [0.0, 3.399, -2.403], [-6.409, 9.064, -0.801], [-4.807, 10.197, -0.801], [-3.205, 4.532, -0.801], [-1.602, 5.665, -0.801], [-3.205, 9.064, -0.801], [-4.807, 5.665, -0.801], [0.0, 0.0, -0.801], [-8.012, 10.197, -0.801], [0.0, 4.532, -0.801], [1.602, 5.665, -0.801], [-4.807, 11.33, 0.801], [-6.409, 7.931, 0.801], [-1.602, 6.798, 0.801], [-3.205, 3.399, 0.801], [-4.807, 6.798, 0.801], [-3.205, 7.931, 0.801], [1.602, 2.266, 0.801], [-6.409, 12.463, 0.801], [-1.602, 2.266, 0.801], [0.0, 3.399, 0.801], [-6.409, 9.064, 2.403], [-4.807, 10.197, 2.403], [-3.205, 4.532, 2.403], [-1.602, 5.665, 2.403], [-3.205, 9.064, 2.403], [-4.807, 5.665, 2.403], [0.0, 0.0, 2.403], [-8.012, 10.197, 2.403], [0.0, 4.532, 2.403], [1.602, 5.665, 2.403], [-4.807, 11.33, 4.006], [-6.409, 7.931, 4.006], [-1.602, 6.798, 4.006], [-3.205, 3.399, 4.006], [-4.807, 6.798, 4.006], [-3.205, 7.931, 4.006], [1.602, 2.266, 4.006], [-6.409, 12.463, 4.006], [-1.602, 2.266, 4.006], [0.0, 3.399, 4.006], [-6.428, 9.046, 5.635], [-4.828, 10.176, 5.578], [-3.204, 4.532, 5.621], [-1.598, 5.651, 5.588], [-3.202, 9.117, 5.561], [-4.795, 5.692, 5.634], [-0.004, -0.033, 5.632], [-8.031, 10.183, 5.625], [0.007, 4.534, 5.628], [1.612, 5.651, 5.6], [-1.615, 6.844, 7.109], [-3.163, 8.011, 7.117], [-1.592, 2.288, 7.152], [-3.2, 3.4, 7.226], [-4.816, 11.247, 7.164], [-4.738, 6.867, 7.245], [1.577, 2.238, 7.23], [-6.428, 12.411, 7.234], [-0.001, 3.425, 7.275], [-6.46, 7.907, 7.274], [-1.722, 5.931, 8.8], [-8.059, 10.299, 8.942], [-4.66, 10.232, 8.853], [1.597, 5.847, 8.829], [-4.183, 6.1, 8.979], [-3.284, 8.793, 8.888], [-7.219, 8.586, 8.999], [-0.106, 4.52, 9.368], [-0.117, 2.021, 10.378], [-7.488, 7.214, 10.523], [-5.552, 5.311, 10.478], [-2.69, 7.233, 10.393], [-6.931, 12.643, 10.584], [-2.92, 3.622, 10.656], [-5.17, 8.658, 11.311], [-0.038, 3.934, 12.169], [-1.26, 6.064, 12.476], [-6.518, 6.228, 12.868], [1.051, 1.702, 12.726], [-2.221, 8.436, 12.787], [-1.649, 1.588, 12.648], [-7.815, 8.455, 12.774], [-3.842, 6.031, 12.507], [-5.999, 10.831, 13.033], [-4.99, 5.644, 14.836], [-0.014, 5.206, 14.609], [-7.405, 9.797, 14.955], [-4.398, 11.727, 15.032], [-2.539, 6.71, 14.717], [-0.166, 2.532, 14.77], [-4.742, 8.62, 15.08], [-2.809, 3.693, 14.661], [2.572, 3.964, 14.924], [-2.067, 8.467, 16.744], [0.112, 3.956, 16.971], [-7.39, 8.537, 17.342], [-3.27, 10.702, 17.145], [-1.162, 6.096, 16.796], [0.955, 1.616, 16.973], [-5.92, 10.786, 16.994], [-3.78, 6.225, 17.125], [-1.638, 1.654, 16.931], [-5.285, 5.121, 19.13], [0.043, 5.455, 19.096], [-7.254, 10.29, 19.334], [-4.691, 11.367, 19.297], [-2.162, 7.074, 19.063], [0.01, 2.513, 19.228], [-4.953, 8.38, 19.21], [-2.612, 3.917, 18.838], [2.704, 4.144, 19.232]]}, "structure_relaxed_in_r2scan": {"lattice_angstrom": [[3.205, 4.532, 0.0], [-9.614, 9.064, 0.0], [-3.965, 0.279, 35.765]], "species": ["Ir", "Ir", "Ir", "Ir", "Ir", "Ir", "Ir", "Ir", "Ir", "La", "La", "La", "Ir", "Ir", "Ir", "Ir", "Ir", "P", "Ir", "B", "P", "P", "P", "P", "B", "P", "P", "P", "B", "B", "P", "B", "P", "B", "P", "B", "B", "P", "B", "P", "B", "P", "P", "B", "B", "P", "B", "P", "B", "P", "B", "P", "B", "P", "B", "P", "B", "P", "B", "P", "B", "P", "B", "P", "B", "P", "B", "P", "B", "P", "B", "P", "B", "P", "B", "P", "B", "P", "B", "P", "B", "P", "B", "P", "B", "P", "B", "P", "B", "P", "B", "P", "B", "P", "B", "P", "B", "P", "B", "P", "B", "P", "B", "P", "B", "P", "B", "P", "B", "P", "B", "P", "B", "P", "B", "P", "B", "P", "B", "P", "B", "P", "B", "P", "B", "P", "B", "P", "B", "B", "B", "P", "P", "P", "P", "P", "P", "P", "P", "B", "B", "Ir", "Ir", "Ir", "Ir", "Ir", "La", "La", "La", "Ir", "Ir", "Ir", "Ir", "Ir", "Ir", "Ir", "Ir", "Ir", "Ir", "Ir", "Ir", "Ir", "Ir", "Ir", "La", "La", "La", "Ir", "Ir", "Ir", "Ir", "Ir", "Ir", "Ir", "Ir", "Ir", "Ir", "Ir", "Ir", "Ir", "Ir", "Ir", "La", "La", "La"], "cartesian_positions_angstrom": [[0.184, 5.998, -14.91], [-7.251, 10.588, -14.623], [-5.161, 5.909, -14.148], [-0.203, 1.545, -14.514], [-5.652, 12.834, -14.218], [-3.64, 8.175, -14.486], [-1.606, 3.573, -14.304], [-2.391, 5.952, -14.467], [-4.624, 10.447, -14.181], [1.226, 4.151, -13.032], [-6.398, 8.259, -12.412], [-0.692, 7.952, -12.334], [-1.562, 4.962, -12.12], [-6.335, 11.215, -12.154], [-3.476, 6.83, -12.165], [-0.761, 2.351, -12.124], [-3.364, 9.715, -11.89], [-8.268, 10.885, -10.829], [0.058, -0.049, -10.917], [-3.288, 8.153, -10.656], [-4.798, 5.911, -10.627], [-4.957, 10.546, -10.568], [1.6, 5.947, -10.274], [-0.652, 5.239, -10.11], [1.55, 2.422, -8.925], [-6.382, 7.967, -8.951], [-6.407, 12.523, -8.846], [-3.141, 7.692, -8.823], [-4.815, 11.356, -8.812], [-4.846, 6.712, -8.822], [-3.226, 3.475, -8.82], [-1.416, 6.648, -8.753], [-0.059, 3.53, -8.679], [-1.61, 2.397, -8.658], [-8.031, 10.24, -7.298], [-6.424, 9.072, -7.29], [-3.195, 8.987, -7.263], [-4.798, 10.158, -7.263], [-0.003, 0.034, -7.232], [-4.833, 5.618, -7.219], [-3.212, 4.541, -7.181], [1.615, 5.707, -7.142], [-1.586, 5.644, -7.116], [0.019, 4.571, -7.084], [-4.798, 11.31, -5.638], [-6.423, 7.944, -5.647], [-1.612, 6.814, -5.577], [-3.209, 3.404, -5.592], [-4.834, 6.787, -5.629], [-3.225, 7.917, -5.614], [1.616, 2.264, -5.632], [-6.394, 12.465, -5.634], [-1.594, 2.289, -5.565], [0.022, 3.389, -5.562], [-6.409, 9.064, -4.006], [-4.807, 10.197, -4.006], [-3.205, 4.532, -4.006], [-1.602, 5.665, -4.006], [-3.205, 9.064, -4.006], [-4.807, 5.665, -4.006], [0.0, 0.0, -4.006], [-8.012, 10.197, -4.006], [0.0, 4.532, -4.006], [1.602, 5.665, -4.006], [-4.807, 11.33, -2.403], [-6.409, 7.931, -2.403], [-1.602, 6.798, -2.403], [-3.205, 3.399, -2.403], [-4.807, 6.798, -2.403], [-3.205, 7.931, -2.403], [1.602, 2.266, -2.403], [-6.409, 12.463, -2.403], [-1.602, 2.266, -2.403], [0.0, 3.399, -2.403], [-6.409, 9.064, -0.801], [-4.807, 10.197, -0.801], [-3.205, 4.532, -0.801], [-1.602, 5.665, -0.801], [-3.205, 9.064, -0.801], [-4.807, 5.665, -0.801], [0.0, 0.0, -0.801], [-8.012, 10.197, -0.801], [0.0, 4.532, -0.801], [1.602, 5.665, -0.801], [-4.807, 11.33, 0.801], [-6.409, 7.931, 0.801], [-1.602, 6.798, 0.801], [-3.205, 3.399, 0.801], [-4.807, 6.798, 0.801], [-3.205, 7.931, 0.801], [1.602, 2.266, 0.801], [-6.409, 12.463, 0.801], [-1.602, 2.266, 0.801], [0.0, 3.399, 0.801], [-6.409, 9.064, 2.403], [-4.807, 10.197, 2.403], [-3.205, 4.532, 2.403], [-1.602, 5.665, 2.403], [-3.205, 9.064, 2.403], [-4.807, 5.665, 2.403], [0.0, 0.0, 2.403], [-8.012, 10.197, 2.403], [0.0, 4.532, 2.403], [1.602, 5.665, 2.403], [-4.807, 11.33, 4.006], [-6.409, 7.931, 4.006], [-1.602, 6.798, 4.006], [-3.205, 3.399, 4.006], [-4.807, 6.798, 4.006], [-3.205, 7.931, 4.006], [1.602, 2.266, 4.006], [-6.409, 12.463, 4.006], [-1.602, 2.266, 4.006], [0.0, 3.399, 4.006], [-6.43, 9.044, 5.629], [-4.829, 10.172, 5.581], [-3.189, 4.543, 5.617], [-1.587, 5.661, 5.58], [-3.202, 9.099, 5.584], [-4.797, 5.683, 5.629], [0.005, -0.014, 5.621], [-8.02, 10.191, 5.615], [0.015, 4.539, 5.618], [1.615, 5.662, 5.589], [-1.581, 6.844, 7.108], [-3.16, 7.986, 7.157], [-1.57, 2.293, 7.156], [-3.18, 3.44, 7.26], [-4.824, 11.247, 7.168], [-4.762, 6.852, 7.241], [1.603, 2.254, 7.215], [-6.414, 12.454, 7.244], [0.019, 3.427, 7.246], [-6.47, 7.906, 7.266], [-1.56, 5.957, 8.8], [-8.047, 10.316, 8.92], [-4.716, 10.222, 8.847], [1.69, 5.783, 8.784], [-4.338, 6.079, 9.003], [-3.314, 8.767, 8.923], [-7.223, 8.582, 8.993], [-0.034, 4.493, 9.341], [-0.075, 2.028, 10.354], [-7.539, 7.202, 10.521], [-5.635, 5.236, 10.531], [-2.735, 7.067, 10.343], [-6.924, 12.672, 10.683], [-2.905, 3.621, 10.596], [-5.174, 8.591, 11.28], [-0.054, 3.929, 12.202], [-1.314, 6.026, 12.474], [-6.562, 6.159, 12.868], [1.012, 1.651, 12.668], [-2.162, 8.399, 12.776], [-1.656, 1.614, 12.645], [-7.752, 8.457, 12.804], [-3.879, 5.979, 12.51], [-5.982, 10.811, 13.062], [-4.993, 5.634, 14.849], [-0.034, 5.284, 14.599], [-7.443, 9.836, 14.98], [-4.439, 11.776, 15.044], [-2.569, 6.637, 14.704], [-0.122, 2.516, 14.788], [-4.757, 8.626, 15.055], [-2.771, 3.673, 14.756], [2.57, 3.983, 14.879], [-2.173, 8.437, 16.705], [0.189, 3.988, 16.896], [-7.382, 8.55, 17.34], [-3.262, 10.734, 17.126], [-1.157, 6.115, 16.842], [0.965, 1.657, 17.086], [-5.918, 10.753, 16.988], [-3.794, 6.213, 17.149], [-1.642, 1.617, 16.859], [-5.288, 5.11, 19.111], [0.053, 5.368, 19.121], [-7.18, 10.334, 19.356], [-4.732, 11.344, 19.295], [-2.082, 7.092, 19.052], [0.061, 2.717, 19.308], [-4.932, 8.365, 19.149], [-2.593, 3.89, 18.777], [2.738, 4.228, 19.137]]}}], "notes_on_the_results": {"notes": ["in cell 1 the two interfaces together are rich in the semiconductor's anions, as the search could choose among a face's endings and add atoms; a real contact with fewer to draw on could have another barrier", "the chemical potentials given are in the middle of the range that the two crystals allow; the search could add or remove atoms at those, as if from a reservoir, and the interface energy includes what that gained; had the two crystals been their only source, with pure elements left over, the same cells would give about 1.1 J/m², or less if those elements reacted in turn"]}, "run_times": ["structure search with the learned potential PET-MAD (185 atoms): 1,152 s on 16 vCPUs (AMD EPYC).", "r²SCAN relaxation in our DFT code (185 atoms): 214 s on 16 vCPUs (AMD EPYC).", "r²SCAN single point in our DFT code (185 atoms): 1,390 s on 16 vCPUs (Intel Xeon)."]}